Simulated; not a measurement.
{"formula": "La3Te2S2", "space_group": "C2/m", "property": "plasma frequency and Fermi velocity", "method": {"name": "r²SCAN+rVV10", "program": "The DFT code and BoltzTraP2 26.3.1", "known_error": "In our tests on 28 metals, its plasma frequencies missed the measured ones by 13% in the median and were mostly too high, most of all in the magnets Fe and FeSn, at 1.7 and 2.6 times the measured."}, "notes": ["BoltzTraP2 interpolated the bands from 704 irreducible k-points. The sums over the Fermi surface are at 300 K, without spin–orbit coupling. The plasma frequency is Drude's, unscreened. All electrons are taken to have one mean free path λ, which isn't calculated. Correlations that make electrons heavier are left out."], "structure": {"cell": {"a": 15.008, "b": 4.466, "c": 7.584, "beta": 108.64}, "sites": [["La", "2a", 0, 0, 0], ["La", "4i", 0.2401, 0, 0.7299], ["Te", "4i", 0.3907, 0, 0.1617], ["S", "4i", 0.154, 0, 0.3388]], "relaxed_in": "r²SCAN+rVV10", "starting_structure": "a calculated one from the Alexandria database"}, "values": {"plasma_frequency_eV": 2.13, "rms_fermi_velocity_1e5_m_per_s": 3.74, "resistivity_times_mean_free_path_1e-16_ohm_m2": 42.4, "lowest_plasma_frequency_eV": 1.6, "highest_plasma_frequency_eV": 2.59, "resistivity_times_mean_free_path_along_best_axis_1e-16_ohm_m2": 30.3, "resistivity_times_mean_free_path_along_worst_axis_1e-16_ohm_m2": 67.8}, "ground_state": {"method": "r²SCAN+rVV10", "program": "dft", "energy_above_hull_meV_per_atom": 97, "magnetic_order": "none"}, "notes_on_the_results": {"notes": ["The plasma frequency is 2.59 eV along b, 2.09 at 8° from [10−1] and 1.60 at 30° from the normal to the ab plane, with a root mean square of 2.13. On their own k-mesh, these sums have 0.43 states per eV and atom at the Fermi level.", "The resistivity times λ is 30.3 × 10⁻¹⁶ Ω m² along b, 43.3 at 8° from [10−1] and 67.8 at 29° from [101], with a harmonic mean of 42.4."]}, "run_times": {"this_property": ["r²SCAN+rVV10 single point with band energies, 5 runs (7 atoms, 225 k-points): from 12 s (bands at 95 k-points) to 17 s (bands at 704 k-points) on 16 vCPUs (AMD EPYC), summing to 74 s.", "BoltzTraP2, band interpolation and Boltzmann transport, 3 runs (7 atoms, 3 bands): from 2 s (95 irreducible k-points) to 3 s (704 irreducible k-points) on 4 vCPUs (AMD EPYC), summing to 7 s.", "Together these used 20 vCPU-minutes."]}}